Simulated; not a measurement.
{"formula": "K3Np2ZrS6", "space_group": "C2/m", "property": "relaxed structure and formation energy", "method": {"name": "r²SCAN+rVV10", "program": "dft", "known_error": "On compounds of Pa to Cm in our tests, with or without rVV10, it missed over 50 measured formation enthalpies by 0.07 to 0.08 eV per atom and 147 volumes by 2.2% on average."}, "notes": ["A learned potential took the relaxation's first steps, and DFT finished it. No distortion of lower symmetry was looked for, except any that an order of spins or orbitals brings, so the crystal may be unstable against one.", "The values with spin–orbit coupling rest on a further run, with no atom moved and the spins started along c. All the others leave it out. With Pa to Cm we haven't tested the coupling's effect on the formation energy against measurement, and it can differ much between functionals and between programs.", "The hull is built from a list of measured and predicted phases of these elements, in the same method. Most of those were relaxed by a learned potential and then loosely by DFT, which in a few left the potential's cell as it was.", "In our tests the cohesive energies of 22 transition metals missed by 0.4 eV per atom on average, and a compound carries its elements' errors in proportion.", "In our tests the cohesive energies of Th to Cm missed by up to 1 eV per atom.", "The states at the Fermi level are averaged over about 0.1 eV.", "A label such as K1 counts that element's sites, in the structure's order.", "The formation energy is relative to bcc K, α-Np, ω-Zr (lower in r²SCAN+rVV10 than its usual form) and orthorhombic S₈.", "Our list of phases has no other structure of this formula, so none was compared.", "A partly filled 5f shell has several states in r²SCAN, and a calculation can end in one that is up to 0.1 eV per atom above the lowest, with another gap and another ranking of the magnetic orders. In our tests, r²SCAN's volumes for metals with moments on uranium, plutonium or americium ran from 6% too small to 15% too large.", "The moments on neptunium are the spins alone, without the orbital moment, which opposes the spin and is usually as large or larger. The real moments on neptunium, and their order, may be quite different, and in many such metals they vanish.", "Neptunium has no stable isotope, so this crystal is radioactive.", "DFT can miss strong correlation in the 5f bands of neptunium, so the real states at the Fermi level may be quite different.", "r²SCAN+rVV10 can give a metal moments that are too large, or that the real one lacks, and can choose the wrong order."], "caution": "Some of these results are doubtful; see the notes after them.", "values": {"formation_energy_eV_per_atom": -1.866, "energy_above_hull_meV_per_atom": 23, "cohesive_energy_eV_per_atom": 4.95, "band_gap_eV": 0.0, "states_at_fermi_level_per_eV_per_atom": 0.3, "unenhanced_sommerfeld_coefficient_mJ_per_K2_per_mol_of_atoms": 0.7, "density_g_per_cm3": 4.77, "volume_Å3_per_atom": 25.38, "magnetic_order": "antiferromagnetic", "kind_of_order_is_decided_in_this_method": false, "net_moment_μB_per_formula_unit": 0.0, "formation_energy_with_spin_orbit_eV_per_atom": -1.835, "band_gap_with_spin_orbit_eV": 0.0, "states_at_fermi_level_with_spin_orbit_per_eV_per_atom": 0.3, "dimensions_of_bonding": 3, "is_polar": false, "nearest_neighbours_Å": {"Zr–S": 2.63, "Np–S": 2.79, "K–S": 3.11}, "neighbours": {"K1": "6 S (4 at 3.11 and 2 at 3.27 Å) [KS₆ octahedron, angles 75 to 105°]", "K2": "6 S (2 at 3.12, 2 at 3.13 and 2 at 3.22 Å) [KS₆ octahedron, angles 75 to 102°]", "Np": "6 S (2 at 2.79, 2 at 2.80 and 2 at 2.84 Å) [NpS₆ octahedron, angles 82 to 95°]", "Zr": "6 S (2 at 2.63 and 4 at 2.67 Å) [ZrS₆ octahedron]", "S1": "1 Zr at 2.63 Å, 2 Np at 2.84 Å and 3 K (2 at 3.13 and 1 at 3.27 Å)", "S2": "1 Zr at 2.67 Å, 2 Np at 2.79 and 2.80 Å and 3 K (1 at 3.11, 1 at 3.12 and 1 at 3.22 Å)"}, "shortest_distances_of_other_pairs_Å": {"Np–Zr": 3.96, "K–K": 3.96, "Np–Np": 3.98}, "lowest_mixture_of_other_formulas": [{"formula": "KNpS2", "space_group": "R-3m", "share_of_atoms": 0.667, "formation_energy_eV_per_atom": -1.941, "structure_is_from": "Alexandria"}, {"formula": "KZrS2", "space_group": "R-3m", "share_of_atoms": 0.333, "formation_energy_eV_per_atom": -1.783, "structure_is_from": "the Materials Project"}], "energy_above_that_mixture_meV_per_atom": 23}, "structure": {"cell": {"a": 6.97, "b": 11.973, "c": 7.646, "beta": 107.29}, "sites": [["K", "2a", 0, 0, 0], ["K", "4g", 0, 0.331, 0], ["Np", "4h", 0, 0.1697, 0.5], ["Zr", "2d", 0, 0.5, 0.5], ["S", "4i", 0.255, 0, 0.7042], ["S", "8j", 0.2291, 0.342, 0.707]], "relaxed_in": "r²SCAN+rVV10", "before_relaxation": {"source": "a calculated one from the Alexandria database", "space_group": "C2/m", "cell": {"a": 6.892, "b": 11.938, "c": 7.748, "beta": 107.27}, "sites": [["K", "2a", 0, 0, 0], ["K", "4g", 0, 0.3324, 0], ["Np", "4h", 0, 0.1666, 0.5], ["Zr", "2d", 0, 0.5, 0.5], ["S", "4i", 0.246, 0, 0.7011], ["S", "8j", 0.2277, 0.3394, 0.7012]]}}, "notes_on_the_results": {"notes": ["Through its 6 S, Np shares edges with 3 Np and 3 Zr. Through its 6 S, Zr shares edges with 6 Np. That count leaves out K.", "The magnetic order is undecided, since the lowest states are too close to rank with confidence."]}, "run_times": {"relaxation_and_ground_state": ["The learned potential PET-OMat, first guess at the structure, which DFT may not use (12 atoms): 14 s on 4 vCPUs (AMD EPYC).", "r²SCAN+rVV10 single point (12 atoms, 40 k-points, spin-polarised): 7.0 min on 4 vCPUs (Intel Xeon).", "r²SCAN+rVV10 single point, 22 runs (spin-polarised): from 14 s (12 atoms, 108 k-points, light settings) to 18 min (24 atoms, 180 k-points) on 16 vCPUs, summing to 66 min.", "r²SCAN+rVV10 relaxation (12 atoms, 180 k-points, spin-polarised, 6 steps): 2.8 min on 16 vCPUs (AMD EPYC).", "r²SCAN+rVV10 relaxation (24 atoms, 64 k-points, spin-polarised, 6 steps): 11 min on 32 vCPUs (Intel Xeon).", "r²SCAN+rVV10 relaxation, with its SCF unconverged (24 atoms, 64 k-points, spin-polarised): 7.1 min on 16 vCPUs (Intel Xeon).", "r²SCAN+rVV10 single point with band energies (24 atoms, 180 k-points, bands at 131 k-points, spin-polarised): 8.1 min on 16 vCPUs (Intel Xeon).", "r²SCAN+rVV10 single point with density of states (24 atoms, 45 k-points, 360-point k-mesh for the density of states, spin-polarised): 3.9 min on 16 vCPUs (Intel Xeon).", "r²SCAN+rVV10+SOC single point with density of states (24 atoms, 45 k-points, 360-point k-mesh for the density of states): 35 min on 16 vCPUs (Intel Xeon).", "Together these used 39 vCPU-hours."]}}